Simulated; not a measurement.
{"formula": "Sr7HfN6", "space_group": "Pbcn", "property": "relaxed structure and formation energy", "method": {"name": "r²SCAN", "program": "dft", "known_error": "On compounds other than oxides and halides in our tests, it missed measured formation enthalpies by 0.06 eV per atom and volumes by 1.6% on average. Its competing phases and elements may have used any of our builds. Put on one zero, their energies agreed within 0.13 meV per atom in nine of ten, but about one magnetic run in fifty ended in another state."}, "notes": ["The values with spin–orbit coupling rest on a further run, with no atom moved. All the others leave it out.", "The hull is built from a list of measured and predicted phases of these elements, in the same method. Most of those were relaxed by a learned potential and then loosely by DFT, which in a few left the potential's cell as it was.", "In our tests the cohesive energies of 22 transition metals missed by 0.4 eV per atom on average, and a compound carries its elements' errors in proportion.", "A label such as Sr1 counts that element's sites, in the structure's order.", "The formation energy is relative to fcc Sr (ferromagnetic in r²SCAN, unlike the real metal; the moments lower that metal by about 8 meV per Sr atom), hcp Hf and N₂ molecules.", "Our list of phases has no other structure of this formula, so none was compared.", "The relaxed crystal is itself among the listed phases, one from the Materials Project.", "The gap in r²SCAN is typically 20 to 30% too narrow, by our tests."], "values": {"formation_energy_eV_per_atom": -0.961, "energy_above_hull_meV_per_atom": 25, "cohesive_energy_eV_per_atom": 4.37, "band_gap_eV": 1.57, "gap_is_direct": true, "least_direct_gap_eV": 1.57, "density_g_per_cm3": 5.17, "volume_Å3_per_atom": 20.11, "magnetic_order": "none", "formation_energy_with_spin_orbit_eV_per_atom": -0.962, "band_gap_with_spin_orbit_eV": 1.57, "least_direct_gap_with_spin_orbit_eV": 1.57, "dimensions_of_bonding": 3, "is_polar": false, "nearest_neighbours_Å": {"Hf–N": 2.05, "Sr–N": 2.49}, "neighbours": {"Sr1": "4 N (2 at 2.69 and 2 at 2.70 Å) [SrN₄, with angles of 75, 77, 126 and 132°]", "Sr2 and Sr3": "4 N at 2.49 to 2.76 Å [SrN₄, with angles of 88 to 140°; more N from 3.52 Å]", "Sr4": "5 N at 2.54 to 2.81 Å [distorted SrN₅ square pyramid]", "Hf": "4 N (2 at 2.05 and 2 at 2.08 Å) [HfN₄ tetrahedron, angles 106 to 116°]", "N1": "1 Hf at 2.05 Å and 4 Sr at 2.52 to 2.81 Å", "N2": "1 Hf at 2.08 Å and 5 Sr at 2.49 to 2.81 Å", "N3": "6 Sr at 2.54 to 2.74 Å"}, "shortest_distances_of_other_pairs_Å": {"Sr–Sr": 3.23, "Sr–Hf": 3.35}, "lowest_mixture_of_other_formulas": [{"formula": "Sr4HfN4", "space_group": "P-1", "share_of_atoms": 0.643, "formation_energy_eV_per_atom": -1.156, "structure_is_from": "our own calculations"}, {"formula": "Sr2N", "space_group": "R-3m", "share_of_atoms": 0.214, "formation_energy_eV_per_atom": -0.683, "structure_is_from": "the Materials Project"}, {"formula": "SrN", "space_group": "C2/m", "share_of_atoms": 0.143, "formation_energy_eV_per_atom": -0.679, "structure_is_from": "the Materials Project"}], "energy_above_that_mixture_meV_per_atom": 25}, "structure": {"cell": {"a": 12.004, "b": 6.739, "c": 13.922}, "sites": [["Sr", "4c", 0, 0.0406, 0.25], ["Sr", "8d", 0.0377, 0.2279, 0.5148], ["Sr", "8d", 0.2151, 0.3906, 0.1153], ["Sr", "8d", 0.2338, 0.3392, 0.8707], ["Hf", "4c", 0, 0.5429, 0.25], ["N", "8d", 0.0743, 0.3592, 0.3482], ["N", "8d", 0.1236, 0.2725, 0.6959], ["N", "8d", 0.162, 0.0945, 0.995]], "relaxed_in": "r²SCAN", "before_relaxation": {"source": "a calculated one from the Materials Project", "space_group": "Pbcn", "cell": {"a": 12.269, "b": 6.8, "c": 13.904}, "sites": [["Sr", "4c", 0, 0.025, 0.25], ["Sr", "8d", 0.0403, 0.2265, 0.5083], ["Sr", "8d", 0.2201, 0.3842, 0.1183], ["Sr", "8d", 0.2284, 0.3487, 0.8705], ["Hf", "4c", 0, 0.5254, 0.25], ["N", "8d", 0.0876, 0.34, 0.339], ["N", "8d", 0.1162, 0.2887, 0.6879], ["N", "8d", 0.1597, 0.1007, 0.9967]]}}, "notes_on_the_results": {"notes": ["DFT reaches this structure both by itself and after a learned potential has taken the relaxation's first steps. No distortion of lower symmetry was looked for, except any that an order of spins or orbitals brings, so the crystal may be unstable against one.", "Through its 4 to 5 N, each Sr shares edges with 0 to 4 Sr and 0 to 2 Hf, and corners with 10 to 14 Sr (Sr–N–Sr 82 to 173°) and 0 to 2 Hf. Through its 4 N, Hf shares edges with 4 Sr, and corners with 10 Sr.", "No moments survive from a start with parallel spins.", "The band gap is direct, at Γ."]}, "run_times": {"relaxation_and_ground_state": ["The learned potential PET-MAD, first guess at the structure, which DFT may not use (56 atoms): 16 s on 4 vCPUs (AMD EPYC).", "r²SCAN single point, 4 runs (56 atoms): from 54 s (8 k-points) to 2.5 min (8 k-points, spin-polarised) on 4 vCPUs (Intel Xeon), summing to 6.4 min.", "r²SCAN relaxation, 2 runs (56 atoms, 8 k-points): 75 s (6 steps) and 96 s (5 steps) on 4 vCPUs (Intel Xeon 6975P-C).", "r²SCAN single point with band energies, 2 runs (56 atoms, 8 k-points): 36 s (bands at 8 k-points) and 47 s (bands at 52 k-points) on 16 vCPUs (AMD EPYC).", "r²SCAN single point with band energies (56 atoms, 8 k-points, bands at 5 k-points): 35 s on 4 vCPUs (AMD EPYC).", "r²SCAN+SOC single point with band energies (56 atoms, 8 k-points, bands at 13 k-points): 99 s on 16 vCPUs (AMD EPYC).", "Together these used 89 vCPU-minutes."]}}